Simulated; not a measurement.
{"formula": "TeO2", "space_group": "P4_12_12", "property": "relaxed structure and ground state", "method": {"name": "r²SCAN+D4", "program": "dft", "in_general": "The crystal is relaxed with density functional theory in a plane-wave PAW code, using r²SCAN+D4, with spin. That is r²SCAN, a meta-GGA functional, with the D4 correction for dispersion forces. DFT starts from a learned potential's guess (PET-MAD or PET-OMat) where that lies near the starting structure, and from the starting structure too where the guess goes far. A few collinear magnetic orders are tried wherever a moment survives, and the relaxation keeps the starting symmetry unless such an order lowers it. All this is at 0 K, for perfectly ordered crystals, without zero-point energy, spin–orbit coupling or a Hubbard U. D4 adds an attraction between pairs of atoms, whose strength goes by their elements, their numbers of neighbours and their estimated charges, and a term for triples. For many elements the pairs' strength can change abruptly with the number of neighbours, which put steps of up to 40 meV per atom in the energies of their measured crystals as we scaled the cells. Such steps turned up with Be, Na, Mg, K, Ca, Cr, Mn, Fe, Co, Ni, Rb, Sr, Tc, Ru, Pd, In, Sn, Cs, Ba, Eu, Re, Os, Tl and Pb, though seldom with some of them. Smaller ones, of up to about 7 meV per atom, also turned up with some of the other elements, most often Mo and W."}, "values": {"volume_Å3_per_atom": 14.72, "density_g_per_cm3": 6.0, "formation_energy_eV_per_atom": -1.104, "band_gap_eV": 3.45, "least_direct_gap_eV": 3.53, "magnetic_order": "none"}, "structure": {"cell": {"a": 4.806, "c": 7.646}, "sites": [["Te", "4a", 0.026, 0.026, 0], ["O", "8b", 0.1381, 0.2597, 0.1854]], "relaxed_in": "r²SCAN+D4", "starting_structure": "a measured one from the Crystallography Open Database", "before_relaxation": {"space_group": "P4_12_12", "cell": {"a": 4.808, "c": 7.612}, "sites": [["Te", "4a", 0.0268, 0.0268, 0], ["O", "8b", 0.1386, 0.2576, 0.1862]]}}, "measured": ["Measured at an unlisted temperature: a = 4.808 Å and c = 7.612 Å (Journal of Physics C 21, 4611, 1988; COD 1530871). The relaxed volume is 0.4% larger. In the measured cell, the relaxed fractional coordinates put every atom within 0.02 Å of its measured place."], "notes_on_the_results": {"notes": ["Relaxed TeO₂: space group P4_12_12, 12 atoms in the primitive cell, 14.72 Å³ per atom, 6.00 g/cm³", "Neighbours: Te has 4 O (2 at 1.89 and 2 at 2.12 Å, the nearest two 103° apart). O has 2 Te at 1.89 and 2.12 Å (139° apart).", "Formation energy: −1.104 eV per atom, from trigonal Te (space group P3_121) and O₂ molecules.", "Magnetism: no moments survive from a start with parallel spins.", "Band gap (r²SCAN+D4): 3.45 eV, indirect, from a point near k = (0.36, 0, 0) to a point near k = (0.24, 0.24, 0). The least direct gap is 3.53 eV, at a point near k = (0.24, 0.24, 0). Here k is in the reciprocal axes of the conventional cell."]}, "run_times": {"this_calculation": ["r²SCAN+D4 single point, 2 runs (12 atoms): 9 s (216 k-points) and 15 s (75 k-points, spin-polarised) on 4 vCPUs.", "r²SCAN+D4 relaxation (12 atoms, 75 k-points, 7 steps): 25 s on 4 vCPUs (Intel Xeon 6975P-C).", "r²SCAN+D4 single point with band energies, 3 runs (12 atoms, 75 k-points): from 13 s (bands at 13 k-points) to 17 s (bands at 46 k-points) on 4 vCPUs, summing to 44 s.", "Together these used 6.2 vCPU-minutes."]}}